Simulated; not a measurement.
{"formula": "Rb2CuVI6", "space_group": "C2", "property": "relaxed structure and formation energy", "method": {"name": "r²SCAN+U+rVV10 (U = 1 eV on V)", "program": "our DFT code", "known_error": "On oxides and halides with a U in our tests, it missed measured formation enthalpies by 0.03 eV per atom and volumes by 2% on average. Its competing phases and elements may have used any of our builds. Put on one zero, their energies agreed within 0.13 meV per atom in nine of ten, but about one magnetic run in fifty ended in another state."}, "notes": ["A learned potential took the relaxation's first steps, and DFT finished it. No distortion of lower symmetry was looked for, except any that an order of spins or orbitals brings, so the crystal may be unstable against one.", "The values with spin–orbit coupling rest on a further run, with no atom moved and the spins started along c. All the others leave it out. In our tests on six compounds, our DFT code and VASP differed by 0.01 eV per atom on average in the coupling's effect on the formation energy.", "The hull is built from a list of measured and predicted phases of these elements, in the same method. Most of those were relaxed by a learned potential and then loosely by DFT, which in a few left the potential's cell as it was.", "The energies of the metals with a U, and of O₂, F₂ and Cl₂, each have a shift that is fitted to measured formation enthalpies.", "A label such as I1 counts that element's sites, in the structure's order.", "The formation energy is relative to bcc Rb, fcc Cu, V's fitted energy and solid I₂.", "Our list of phases has no other structure of this formula, so none was compared.", "r²SCAN binds monovalent Cu in halides too weakly against divalent Cu and the metal, by 0.3 to 0.5 eV for each Cu atom in our tests against measurement. So it makes the real CuCl, CuBr and CuI unstable, and halides with less Cu too stable.", "In our tests on five chlorides and bromides, the gap in r²SCAN with a U was up to 1.5 eV too narrow.", "With spin–orbit coupling a gap in r²SCAN+U+rVV10 is usually too narrow, so it needn't be nearer the real one than the gap without.", "r²SCAN+U+rVV10 can choose the wrong magnetic order, or give one to a crystal that really has none."], "caution": "Some of these results are doubtful; see the notes after them.", "structure": {"cell": {"a": 12.877, "b": 8.519, "c": 8.64, "beta": 130.08}, "sites": [["Rb", "4c", 0.2491, 0, 0.7725], ["Cu", "2a", 0, 0.1355, 0], ["V", "2b", 0, 0.509, 0.5], ["I", "4c", 0.0366, 0.726, 0.3126], ["I", "4c", 0.0377, 0.2583, 0.3077], ["I", "4c", 0.2237, 0.9725, 0.1717]], "relaxed_in": "r²SCAN+U+rVV10 (U = 1 eV on V)", "before_relaxation": {"source": "a calculated one from the Alexandria database", "space_group": "C2", "cell": {"a": 12.843, "b": 9.224, "c": 8.606, "beta": 130.58}, "sites": [["Rb", "4c", 0.2465, 0, 0.768], ["Cu", "2a", 0, 0.1456, 0], ["V", "2b", 0, 0.5065, 0.5], ["I", "4c", 0.0265, 0.7086, 0.301], ["I", "4c", 0.029, 0.2688, 0.3015], ["I", "4c", 0.2173, 0.9761, 0.1802]]}}, "values": {"formation_energy_eV_per_atom": -0.922, "energy_above_hull_meV_per_atom": 52, "band_gap_eV": 0.4, "gap_is_direct": true, "least_direct_gap_eV": 0.4, "density_g_per_cm3": 4.79, "volume_Å3_per_atom": 36.26, "magnetic_order": "ferromagnetic", "kind_of_order_is_decided_in_this_method": false, "net_moment_μB_per_formula_unit": 2.0, "formation_energy_with_spin_orbit_eV_per_atom": -0.908, "band_gap_with_spin_orbit_eV": 0.27, "dimensions_of_bonding": 3, "is_polar": true, "nearest_neighbours_Å": {"Cu–I": 2.6, "V–I": 2.69, "Rb–I": 3.68}, "neighbours": {"Rb": "10 I at 3.68 to 4.16 Å and 1 Cu at 3.97 Å [1 more I at 4.51 Å]", "Cu": "4 I (2 at 2.60 and 2 at 2.63 Å) [CuI₄ tetrahedron, angles 102 to 132°]", "V": "6 I (2 at 2.69, 2 at 2.79 and 2 at 2.93 Å) [VI₆ octahedron, angles 85 to 95°]", "I1": "1 V at 2.69 Å and 4 Rb at 3.80 to 4.12 Å", "I2": "1 Cu at 2.60 Å, 1 V at 2.93 Å (Cu–I–V 152°) and 4 Rb at 3.78 to 4.16 Å", "I3": "1 Cu at 2.63 Å, 1 V at 2.79 Å (Cu–I–V 137°) and 2 Rb at 3.68 and 4.04 Å"}, "lowest_mixture_of_other_formulas": [{"formula": "RbI", "space_group": "Fm-3m", "share_of_atoms": 0.333, "formation_energy_eV_per_atom": -1.71, "structure_is_from": "the Materials Project"}, {"formula": "VI2", "space_group": "P-3m1", "share_of_atoms": 0.3, "formation_energy_eV_per_atom": -0.774, "structure_is_from": "the Materials Project"}, {"formula": "Cu3I4", "space_group": "P-43m", "share_of_atoms": 0.233, "formation_energy_eV_per_atom": -0.217, "structure_is_from": "OQMD"}, {"formula": "RbI3", "space_group": "Pnma", "share_of_atoms": 0.133, "formation_energy_eV_per_atom": -0.905, "structure_is_from": "the Materials Project"}], "energy_above_that_mixture_meV_per_atom": 52}, "notes_on_the_results": {"notes": ["Through its 4 I, Cu shares corners with 4 V. Through its 6 I, V shares corners with 4 Cu. That count leaves out Rb.", "The magnetic order is undecided, since the lowest states are too close to rank with confidence.", "The gap depends on the order: in r²SCAN+U+rVV10 and on the same k-points, another state, with opposed spins and no net moment, has a gap that is 0.08 eV wider.", "Occupations of the d shells' natural orbitals, out of 1 for each spin, with U = 1 eV on V: V, majority 0.99 × 2, 0.36, 0.34, 0.25 and minority 0.23, 0.22, 0.08, 0.06, 0.05.", "The electrons with a U may settle in several states, and this is the lowest that a search found in this cell.", "The band gap is direct, at Γ. Both edges of the gap belong to the majority spin.", "Spin–orbit coupling changes the gap by at most a third, and on average narrows the direct gaps by under a third of the least one, so the bands are taken not to be inverted by it."]}, "run_times": {"relaxation_and_ground_state": ["The learned potential PET-OMat, first guess at the structure, which DFT may not use (10 atoms): 10 s on 4 vCPUs (AMD EPYC).", "Our DFT code, r²SCAN+U+rVV10 single point, 5 runs (10 atoms): from 22 s (16 k-points, spin-polarised, light settings) to 48 s (3×3×3 k-mesh, spin-polarised) on 4 vCPUs (Intel Xeon), summing to 2.9 min.", "Our DFT code, r²SCAN+U+rVV10 single point, 15 runs (spin-polarised): from 11 s (10 atoms, 60 k-points, light settings) to 57 s (20 atoms, 32 k-points, light settings) on 16 vCPUs (Intel Xeon), summing to 7.1 min.", "Our DFT code, r²SCAN+U+rVV10 search for the lowest filling of the orbitals, 2 runs (10 atoms, 2×2×2 k-mesh, spin-polarised, light settings): 43 s to 3.7 min each on 4 vCPUs (Intel Xeon).", "Our DFT code, r²SCAN+U+rVV10 relaxation, 7 runs (spin-polarised): from 20 s (10 atoms, 60 k-points, 2 steps) to 2.9 min (20 atoms, 64 k-points, 2 steps) on 16 vCPUs, summing to 8.3 min.", "Our DFT code, r²SCAN+U+rVV10 single point with band energies, 3 runs (10 atoms, spin-polarised): from 14 s (32 k-points, bands at 15 k-points) to 80 s (128 k-points, bands at 115 k-points) on 16 vCPUs (Intel Xeon), summing to 2.0 min.", "Our DFT code, r²SCAN+U+rVV10+SOC single point with band energies, 2 runs (10 atoms, 32 k-points): 24 s (bands at 15 k-points) and 99 s (with a search for the band edges over many further k-points) on 16 vCPUs.", "Together these used 5.7 vCPU-hours."]}}